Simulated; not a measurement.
{"film": "amorphous SnO₂", "defect": "an oxygen vacancy", "series": "Oxygen vacancies in amorphous SnO₂, from site to site", "method": "Plane-wave PAW DFT in our DFT code, at the one k-point (¼, ¼, ¼) and at the film's own fixed lattice. r²SCAN found the structures, with the middle of a smooth cutoff at 330 eV in the searches and then at 540 eV. HSE06, DD-PBE0 and HISS are single points at those structures, at 510 eV. DD-PBE0 has 1/ε∞ = 0.259 of exact exchange, by the film's calculated ε∞, and HISS is a double range-separated hybrid. An even number of electrons was relaxed without spin, and then tested for a lower magnetic state in r²SCAN, but in the hybrids only at saddles with a narrow gap. \"HSE06, relaxed\" is no single point, but has each structure converged again in HSE06. At each charge DFT relaxed starting structures about the site, and for a full shell that stayed there a learned potential proposed more. The lowest form at the site was taken, which needn't be the lowest in the cell. Where hops were searched, it then settled, step by step, into any lower minimum that it reaches with its electrons kept, either over less than 0.2 eV or, if that minimum is no hop away, by a way no higher than its lowest hop. Values are for the settled form unless they say otherwise. A vacancy lies at that O site of the perfect film which is left over when all O are matched to those by the least movement, so it can move while trapped electrons stay on some of the same metals. An ionised one often settles at another site, and its main level then includes that move. Annealing, which wasn't done, would let an ionised one find lower sites and the glass close up further about it, and so raise its levels. Where no other start held two electrons, some moved metals or an O by 1 to 3 Å to make room for them, and how fast such a form arises is unknown. A formation energy has the Fermi level at the conduction edge, counts O from ½O₂ and H from ½H₂ at rest, and has Kumagai and Oba's correction for a charge's images. A level (q/q′) is the Fermi level at which those charges tie. Levels are counted from the same method's conduction edge in the perfect cell, with its atoms at rest, so a negative one is in the gap and a positive one in the band. That edge is at Γ, from a 2×2×2 mesh. Electrons that spread over more than a quarter of the atoms are the band's, and give no value. Atoms' shares and charges, lengths and harmonic wavenumbers are r²SCAN's. A free energy adds the ideal gas and three modes for each atom that comes or goes, and no other change in the film's vibrations or edges. To see whether the glass itself had relaxed, each full shell's form was undone, with any missing O put back in the best of up to 25 holes. A form one hop away wasn't, and may include such a gain. It's the end of one of the lowest few hops, and others may end lower. A metal counts as bonded to O and to H within 2.6 and 2.35 Å for Sn. A bond to O is broken or made if it passes that by 0.15 Å on both sides. Coordinates are in Å from the O, the vacant site, the H or the middle of two H.", "film's_making": "The film is modelled by 6 cubic and periodic cells of 156 atoms, with no surface and no hydrogen of their own. They're fully oxidised (Sn at +4), so no cation dopes them, and they have no carriers. A learned potential cooled each from a melt, at 30 K/ps from 1,900 to 700 K, at no pressure. r²SCAN relaxed the cells to zero pressure, though a cube keeps a shear stress, mostly of 1 to 2 GPa, and aged them: it put a vacancy (neutral, and +2) or a proton at each O, or a hydride beside each metal atom, relaxed, undid that and relaxed again, and kept forms that were over 0.04 eV lower with no O–O or metal–metal bond. A wider search can still find lower ones. A sputtered or ALD film isn't made so, and its structure may differ.", "known_errors": "A random sample of defects was repeated, across some tens of amorphous oxides of In or Sn with various other cations. At the same structures, 34 r²SCAN levels differed in VASP by 0.03 eV, and 70 formation energies by 0.05 (root mean squares; 2 and 4% of the gap). From each method's conduction edge, 136 levels lay on average 0.53 eV higher in r²SCAN than in the RPA with G₀W₀'s edge, and 0.38 higher in HSE06 (20 and 14% of G₀W₀'s gap). DD-PBE0's and HISS's differed from the RPA's by 2 and 4% of it (root mean squares), though their gaps are 19 and 23% wider. None of those was a one-electron level, or that of a hydroxyl's own search. The following tests are of the same methods in amorphous In–Ga–Zn oxides, and not in this film. At 34 sites r²SCAN's search was repeated with twice the effort and another seed. Of their 60 forms, 49 kept their energy within 0.05 eV. Seven came out lower, by up to 0.4 eV (about 30% of r²SCAN's gap), and four higher, by up to 0.75. Forms in five compositions were relaxed again in cells eight times as large, in r²SCAN at the lower cutoff and with no new search. Some bare vacancies then gave their electrons to the band, and fell by 0.4 to 1.5 eV (30% of r²SCAN's gap or more), so the small cell can hold forms that a film wouldn't. They were all three neutral ones whose filled level lay within 0.3 eV of the conduction edge, three of 13 from there to 0.7, and seven of nine at +1 within 0.6, but none of 13 deeper forms. With electrons kept at the defect, 39 levels moved by 0.05 eV (root mean square; 4% of that gap), and 81 formation energies by 0.06, but 20 others, in which more than five atoms move over 0.5 Å, by 0.18 (15%). Where the ionised vacancy barely stays at its site, how far it settles depends on the search. ", "lab_check": "Nothing that this method gives for defects in this film has been checked against measurements. Against six measured amorphous oxides with Sn or Mg, HSE06's gaps were on average 31% too narrow, and HISS's and DD-PBE0's 12 and 15% off (root mean squares). What follows is of the same method in oxides of In, Ga and Zn alone. We found no measured thermodynamic level or formation energy of this defect in an amorphous film, so those and their trends with composition are unchecked. In crystalline ZnO, each method makes the vacancy deep, with no stable +1 charge, as is observed. Its filled level's depth there was 32% (1.0 eV) less than its absorption peak's energy in HSE06, which misses our bar of 0.8 eV, and 9 to 11% less in DD-PBE0 and HISS. With no bar set, 53 neutral vacancies' filled levels in amorphous InGaZnO₄ were compared with the mean optical depths of states in two sorts of transistor, which were put down to vacancies only by comparison with DFT. On average HSE06's were 17 and 31% too shallow, DD-PBE0's 36 and 13% too deep, and HISS's within 15%. HSE06's gap of amorphous InGaZnO₄ is 21% under measured ones, and DD-PBE0's and HISS's are 8 to 9% over.", "cell": {"atoms": "Sn52 O104", "side_Å": 12.57, "film's_density_g/cm³": 6.41}, "site": "cell 5, site 87 (Sn3), an O that was chosen at random, apart from its cell's others", "that_O_in_the_perfect_film": {"its_metals_(and_how_many_O_each_has)": "Sn at 2.03 Å (6 O), Sn at 2.06 Å (6 O), Sn at 2.08 Å (6 O)", "Bader_charge_e": -1.3, "electron's_potential_energy_over_the_mean_at_O_eV": 0.5, "atoms_within_3.5_Å_xyz": "O 0.00 0.00 0.00; Sn 0.04 1.76 -1.01; Sn -1.55 -0.93 0.99; Sn 2.00 0.10 0.57; O 2.05 1.17 -1.16; O 1.26 2.06 1.16; O -1.56 -2.16 -0.55; O -1.27 0.71 2.32; O 2.07 -1.83 0.30; O -1.62 2.50 -0.28; O -0.73 1.06 -2.76; O -0.26 -2.16 2.13; O 1.68 -0.12 2.63; O -3.10 0.30 0.59; Sn 0.51 1.52 3.07"}, "cell's_gap_eV": {"r²SCAN": 1.01, "HSE06": 2.04, "DD-PBE0": 2.82, "HISS": 3.04, "HSE06, relaxed": 2.14}, "calculated_static_permittivity_in_the_correction": 13.4, "charges": [{"charge": "+2", "starting_structures": "24, of which 1 went to another place or bonding", "has_settled_at_another_O_site": {"its_metals_(and_how_many_O_each_has)": "Sn at 2.12 Å (6 O), Sn at 2.18 Å (6 O), Sn at 2.21 Å (6 O), Sn at 2.52 Å (6 O)", "Bader_charge_e": -1.3, "electron's_potential_energy_over_the_mean_at_O_eV": 0.35}, "from_the_chosen_site_Å": 2.68, "film's_change": {"furthest_move": "O by 2.27 Å", "move_over_0.5_Å": "2 O and 1 Sn", "bonds_broken": "2 Sn–O", "bonds_made": "2 Sn–O"}, "atoms_within_3.5_Å_xyz": "O 0.74 -0.59 -1.98; O -1.22 -1.70 -0.82; Sn 0.79 -2.07 -0.63; Sn -0.92 -0.70 2.16; O 1.34 1.72 1.15; Sn -1.25 -0.12 -2.17; O 0.39 -2.08 1.46; O -1.70 1.05 1.62; O -0.78 2.24 -1.12; O 2.59 -1.18 -0.31; Sn 1.23 2.64 -0.67; O -2.80 0.68 -1.29; O -2.68 -1.40 1.34; O 2.57 1.54 -1.63", "formation_energy_eV": {"r²SCAN": 1.33, "HSE06": 1.31, "DD-PBE0": 2.01, "HISS": 2.31, "HSE06, relaxed": 1.49}, "of_which_the_images'_correction_in_r²SCAN_eV": 0.38, "formation_energy_at_the_chosen_site,_before_it_settles_eV": {"r²SCAN": 1.55, "HSE06": 1.54, "DD-PBE0": 2.24, "HISS": 2.56, "HSE06, relaxed": 1.73}}, {"charge": "+1", "starting_structures": "4, of which 4 gave electrons to the conduction band", "no_form": "r²SCAN found none here, and the hybrids weren't tried."}, {"charge": "0", "starting_structures": "70, of which 49 gave electrons to the conduction band and 5 went to another place or bonding", "trapped_electrons": {"of_the_highest_filled_level": "Sn with 4 O has 32% (and gains 1.07 e)"}, "film's_change": {"furthest_move": "O by 0.89 Å", "move_over_0.5_Å": "4 O and 2 Sn", "bonds_broken": "3 Sn–O", "bonds_made": "3 Sn–O"}, "atoms_within_3.5_Å_xyz": "Sn -1.10 -0.67 0.62; Sn 0.20 2.03 -0.83; Sn 2.15 0.09 0.71; O 1.04 1.73 1.15; O 2.03 1.09 -1.08; O 1.90 -1.74 0.12; O -1.25 0.69 2.36; O -0.68 1.09 -2.53; O -1.56 2.54 -0.14; O -0.35 -2.06 2.22; O -3.03 0.24 0.58; O -1.84 -2.54 0.19; O 1.70 -0.16 2.75", "trapped_electrons'_Kohn–Sham_level_eV": {"r²SCAN": -0.34, "HSE06": -0.83, "DD-PBE0": -1.54, "HISS": -1.35, "HSE06, relaxed": -0.99}, "formation_energy_eV": {"r²SCAN": 3.95, "HSE06": 3.75, "DD-PBE0": 3.79, "HISS": 4.25, "HSE06, relaxed": 3.79}}], "level_(+2/0)_from_the_conduction_edge_eV": {"r²SCAN": 1.31, "HSE06": 1.22, "DD-PBE0": 0.89, "HISS": 0.97, "HSE06, relaxed": 1.15}, "stable_charge_at_the_conduction_edge,_before_any_hop": {"r²SCAN": "+2", "HSE06": "+2", "DD-PBE0": "+2", "HISS": "+2", "HSE06, relaxed": "+2"}, "those_methods_agree_on_it": true, "levels_with_every_charge_at_the_chosen_site_eV": {"(+2/0)": {"r²SCAN": 1.2, "HSE06": 1.1, "DD-PBE0": 0.77, "HISS": 0.84, "HSE06, relaxed": 1.03}}, "notes": ["At charge 0, r²SCAN's search found a way under 0.2 eV high on which it gives electrons to the conduction band.", "At charge 0, the first starts gave no form, so further ones moved metals or an O by 1 to 3 Å, and how fast this one arises is unknown.", "At charge 0, a start in which the vacancy went to another site lay 1.6 eV lower in the search."], "note_on_the_runs": "A run of rough relaxations has up to four, with the time of all and the steps of the longest.", "run_times": ["rough r²SCAN relaxations of a search, in our DFT code, 39 runs (155 to 156 atoms): 70 to 1,971 s each on 4 vCPUs (AMD EPYC, Intel Xeon).", "relaxations with a learned potential, and not DFT, 2 runs (155 atoms): 6 to 7 s each on one shared H100.", "r²SCAN relaxation and single point, in our DFT code, 4 runs (155 to 156 atoms): 201 to 733 s each on 8 vCPUs (AMD EPYC, Intel Xeon).", "single points in HSE06, DD-PBE0, HISS, with the search for lower states, in our DFT code, 4 runs (155 to 156 atoms): 38 to 44 s each on one H100.", "HSE06 relaxation and single point, in our DFT code, 4 runs (155 to 156 atoms): 21 to 33 s each on one H100.", "the molecule O₂ in each method, in our DFT code (2 atoms): 82 s on one H200.", "r²SCAN force constants by finite differences, in our DFT code (156 atoms): 428 s on 8 vCPUs (Intel Xeon).", "single points in r²SCAN, HSE06, DD-PBE0, HISS, with the search for lower states, in our DFT code (156 atoms): 104 s on one H100.", "single points in HSE06, with the search for lower states, in our DFT code (156 atoms): 41 s on one H100."]}